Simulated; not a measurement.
{"formula": "SrTiTeO6", "space_group": "P-31c", "property": "effective masses", "method": {"name": "r²SCAN without spin–orbit coupling or phonons, as the bare bands' conductivity masses, averaged over each edge's carriers at 300 K", "program": "The DFT code and BoltzTraP2 26.3.1", "known_error": "We have no test on bands as narrow as its holes', whose masses depend strongly on the functional, and whose real carriers often hop as small polarons, while in our tests the electrons' masses of 12 semiconductors were 8% off HSE06's."}, "notes": ["A carrier's mass is the harmonic mean over directions.", "The distance to the next band is the least at one k-point, among the states within 0.1 eV of the edge.", "The remaining notes are on the crystal's structure and ground state.", "In a wide-gap oxide of Ti, V, Nb, Ta, Mo or W, the gap in r²SCAN is typically 0 to 15% below the measured edge of absorption, by our tests."], "structure": {"cell": {"a": 5.198, "c": 10.709}, "sites": [["Sr", "2b", 0, 0, 0], ["Ti", "2c", "1/3", "2/3", 0.25], ["Te", "2d", "2/3", "1/3", 0.25], ["O", "12i", 0.006, 0.3852, 0.649]], "relaxed_in": "r²SCAN", "starting_structure": "a calculated one from the Alexandria database"}, "values": {"electron_mass_mₑ": 1.3, "electron_masses_by_direction_mₑ": {"in the ab plane": 0.85, "along c": 27}, "electron_density_of_states_mass_mₑ": 2.2, "effective_density_of_conduction_states_at_300_K_per_cm3": 8.3e+19, "conduction_bottom_at": "Γ", "distance_to_the_next_conduction_band_eV": 0.0, "hole_mass_mₑ": 5.5, "hole_masses_by_direction_mₑ": {"in the ab plane": 5.0, "along c": 6.7}, "hole_density_of_states_mass_mₑ": 8.8, "effective_density_of_valence_states_at_300_K_per_cm3": 6.5e+20, "valence_top_at": "M", "distance_to_the_next_valence_band_eV": 0.0}, "ground_state": {"method": "r²SCAN", "program": "dft", "energy_above_hull_meV_per_atom": 0, "magnetic_order": "none"}, "run_times": {"this_property": ["r²SCAN single point with band energies (18 atoms, 48 k-points, bands at 35 k-points): 11 s on 4 vCPUs (AMD EPYC).", "r²SCAN single point with band energies, 4 runs (18 atoms, 48 k-points): from 8 s (bands at 73 k-points) to 24 s (bands at 320 k-points) on 16 vCPUs (AMD EPYC), summing to 61 s.", "BoltzTraP2, band interpolation and Boltzmann transport (18 atoms, 8 bands, 238 irreducible k-points): 5 s on 4 vCPUs (AMD EPYC).", "Together these used 17 vCPU-minutes."]}}